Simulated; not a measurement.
{"formula": "Sr2Al2Ge3", "space_group": "C2/m", "property": "electric field gradients and quadrupole couplings", "method": {"name": "r²SCAN", "program": "dft", "known_error": "In our tests on 74 crystals, 83 quadrupole couplings of various elements lay typically 10% from the measured ones, and within 25% four times in five, though small ones can be far off."}, "notes": ["The gradients are for atoms at rest. Vzz is the tensor's principal value of largest size. A coupling is the size of eQVzz/h, for the isotope's tabulated quadrupole moment Q (Stone, IAEA, INDC(NDS)-0833, 2021). A site's number counts its element's sites in the structure's order."], "caution": "Some of these results are doubtful; see the notes after them.", "structure": {"cell": {"a": 16.777, "b": 4.207, "c": 12.2, "beta": 125.41}, "sites": [["Sr", "4i", 0.1174, 0, 0.4587], ["Sr", "4i", 0.2329, 0, 0.8388], ["Al", "4i", 0.0815, 0, 0.1426], ["Al", "4i", 0.4673, 0, 0.1938], ["Ge", "4i", 0.1064, 0, 0.9535], ["Ge", "4i", 0.3498, 0, 0.7112], ["Ge", "4i", 0.4327, 0, 0.3809]], "relaxed_in": "r²SCAN", "starting_structure": "a calculated one from the Alexandria database"}, "values": {"sites": {"Sr1": {"Vzz_1e21_V_per_m2": -2.23, "asymmetry": 0.96, "isotope": "87Sr", "quadrupole_coupling_size_MHz": 16.4, "highest_NQR_line_MHz": 2.52}, "Sr2": {"Vzz_1e21_V_per_m2": -2.0, "asymmetry": 0.92, "isotope": "87Sr", "quadrupole_coupling_size_MHz": 14.7, "highest_NQR_line_MHz": 2.28}, "Al1": {"Vzz_1e21_V_per_m2": 0.92, "asymmetry": 0.63, "Vzz_axis": "towards a neighbouring Ge", "isotope": "27Al", "quadrupole_coupling_size_MHz": 3.24, "highest_NQR_line_MHz": 0.912}, "Al2": {"Vzz_1e21_V_per_m2": 1.0, "asymmetry": 0.95, "Vzz_axis": "towards a neighbouring Ge", "isotope": "27Al", "quadrupole_coupling_size_MHz": 3.53, "highest_NQR_line_MHz": 0.94}, "Ge1": {"Vzz_1e21_V_per_m2": -3.02, "asymmetry": 0.4, "isotope": "73Ge", "quadrupole_coupling_size_MHz": 14.3, "highest_NQR_line_MHz": 2.36}, "Ge2": {"Vzz_1e21_V_per_m2": 3.24, "asymmetry": 0.85, "isotope": "73Ge", "quadrupole_coupling_size_MHz": 15.3, "highest_NQR_line_MHz": 2.4}, "Ge3": {"Vzz_1e21_V_per_m2": -4.5, "asymmetry": 0.44, "isotope": "73Ge", "quadrupole_coupling_size_MHz": 21.3, "highest_NQR_line_MHz": 3.49}}}, "ground_state": {"method": "r²SCAN", "program": "dft", "energy_above_hull_meV_per_atom": 29, "magnetic_order": "none"}, "notes_on_the_results": {"notes": ["By Löwdin's projections, Al1's p orbital along the axis of Vzz holds 0.60 electrons, and the two across it 0.63 each on average; Al2's p orbital along the axis of Vzz holds 0.60 electrons, and the two across it 0.66 each on average. These counts move charge from anions to cations, so they compare only between sites with like neighbours, and to about 0.03 electron. In our tests an imbalance of under 0.2 electron followed the gradient poorly.", "At Sr1, Sr2, Ge1, Ge2 and Ge3, a coarser mesh of k-points may change the gradient by up to a quarter, or by 0.04 × 10²¹ V/m² where it is small.", "Where the asymmetry is near 1, Vzz's sign and axis say little."]}, "run_times": {"this_property": ["r²SCAN single point with electric field gradients, 2 runs (14 atoms): 14 s (288 k-points) and 20 s (540 k-points) on 16 vCPUs (AMD EPYC).", "r²SCAN single point (14 atoms, 288 k-points): 19 s on 16 vCPUs (AMD EPYC).", "Together these used 14 vCPU-minutes."]}}